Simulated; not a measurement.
{"formula": "Tm2S3", "space_group": "Ia-3", "property": "an insulator's quasiparticle gap, as photoemission measures it", "method": {"name": "G₀W₀, starting from the crystal as relaxed in r²SCAN", "program": "dft", "settings": {"start": "HSE06"}, "as_run": ["G₀W₀ from HSE06, by the DFT code, on the structure that r²SCAN relaxed in the DFT code, with the screening's full dependence on frequency and without spin–orbit coupling or phonons."], "by_quantity": ["band gap, least direct gap: G₀W₀ from HSE06"], "in_general": "One step of many-body perturbation theory corrects a starting functional's band edges for screened exchange and correlation. Excitons, phonons and spin–orbit coupling, which usually lower absorption edges, are left out. Started from r²SCAN it averaged 0.1 eV above 24 simple solids' measured gaps, and started from HSE06 0.3, scattering by 0.2. From r²SCAN, shallow filled d levels left gaps too narrow, by 1.4 eV in CuCl and 0.5 in ZnO, probably partly because our basis is incomplete. The DFT code calculates the quasiparticle levels. Our own scripts extrapolate them in plane waves and k-points, interpolate the corrections onto the crystal's denser bands, and for heavy atoms may estimate spin–orbit coupling from its effect in r²SCAN.", "caveats": ["Our PAW files hold the 4f electrons of Tm in the core, as those of a trivalent ion, so its 4f moments and levels are left out unless a method treats that shell by name."]}, "notes": ["G₀W₀ from HSE06, by the DFT code, on the structure that r²SCAN relaxed in the DFT code, with the screening's full dependence on frequency and without spin–orbit coupling or phonons.", "The 4f electrons of Tm are held in the core, so this is the gap between the other bands, and any 4f level inside it is missed. There is no harder PAW file with that core, so every run has the usual one for Tm."], "values": {"band_gap_by_G₀W₀_from_HSE06_in_eV": 4.05, "least_direct_gap_by_G₀W₀_from_HSE06_in_eV": 4.05, "excess_of_the_least_direct_gap_over_the_band_gap_by_G₀W₀_from_HSE06_in_eV": 0}, "structure": {"cell": {"a": 12.488}, "sites": [["Tm", "8a", 0, 0, 0], ["Tm", "24d", 0.2981, 0, 0.25], ["S", "48e", 0.0892, 0.1434, 0.6335]], "relaxed_in": "r²SCAN", "starting_structure": "a measured one from the Crystallography Open Database"}, "notes_on_the_results": {"notes": ["Band gap by G₀W₀: 4.05 eV, direct, at Γ.", "In HSE06, G₀W₀'s two edge states lie 3.21 eV apart. With bare exact exchange in place of HSE06's exchange and correlation they would lie 9.4 eV apart, so screening takes back 5.4 eV. The quasiparticles' weights Z are 0.80 at the top and 0.82 at the bottom.", "Convergence: 8 k-points, with the screening and the empty bands cut off at 100 eV, give an unconverged 3.86 eV. Extrapolating the mesh, from 2 and 8 points, changes that by +0.01 eV. Extrapolating the basis, by runs with harder PAW files and cutoffs of up to 260 eV on a coarser mesh, from r²SCAN, and by a remainder that is fitted to higher cutoffs in small cells, changes it by +0.19 eV. The numerical error is about ±0.06 eV, mostly from the basis."], "on_the_method": {"caveats": ["The numerical error is about ±0.06 eV, mostly from the basis."], "uncertainty_of_the_calculation": {"band gap": "0.06 eV"}}}, "run_times": {"this_calculation": ["G₀W₀@HSE06 quasiparticle energies with their ground state (40 atoms, 2 k-points, 2,371 bands, 100 eV screening cutoff): 92 s on 16 vCPUs (AMD EPYC).", "G₀W₀@HSE06 quasiparticle energies with their ground state (40 atoms, 2×2×2 k-mesh, 2,371 bands, 100 eV screening cutoff): 2.6 min on 60 vCPUs (AMD EPYC).", "G₀W₀@r²SCAN quasiparticle energies with their ground state, 2 runs (40 atoms, 1 k-point): 24 s (2,371 bands, 100 eV screening cutoff) and 33 s (2,539 bands, 105 eV screening cutoff) on 16 vCPUs (AMD EPYC).", "G₀W₀@r²SCAN quasiparticle energies with their ground state, 2 runs (40 atoms, 1 k-point): 2.5 min (4,846 bands, 165 eV screening cutoff) and 8.2 min (9,429 bands, 260 eV screening cutoff) on 60 vCPUs (Intel Xeon).", "Together these used 14 vCPU-hours."]}}